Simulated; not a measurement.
{"formula": "C4H7N3O2", "space_group": "P2_1/c", "property": "effective masses", "method": {"name": "r²SCAN+rVV10 without spin–orbit coupling or phonons, as the bare bands' conductivity masses, averaged over each edge's carriers at 300 K", "program": "The DFT code and BoltzTraP2 26.3.1"}, "notes": ["A carrier's mass is the harmonic mean over directions.", "The distance to the next band is the least at one k-point, among the states within 0.1 eV of the edge.", "A density-of-states mass gives the effective density of states at 300 K, and can lie under the conductivity mass where a band isn't parabolic.", "Coordinates of k are in the reciprocal axes of the conventional cell.", "The remaining notes are on the crystal's structure and ground state.", "In a crystal of molecules, the gap in r²SCAN+rVV10 was typically 35 to 45% narrower than by G₀W₀ in our tests."], "structure": {"cell": {"a": 7.592, "b": 9.762, "c": 7.33, "beta": 102.23}, "sites": [["C", "4e", 0.0024, 0.1223, 0.24], ["C", "4e", 0.2389, 0.2408, 0.1568], ["C", "4e", 0.2453, -0.002, 0.1624], ["C", "4e", 0.3257, 0.1158, 0.1273], ["H", "4e", 0.0264, 0.5904, 0.7464], ["H", "4e", 0.2547, 0.0507, 0.6593], ["H", "4e", 0.2704, 0.6757, 0.0512], ["H", "4e", 0.2832, 0.7354, 0.3797], ["H", "4e", 0.3004, 0.6021, 0.6446], ["H", "4e", 0.4328, 0.1397, 0.5881], ["H", "4e", 0.4503, 0.1163, 0.0787], ["O", "4e", 0.1504, 0.6173, 0.2176], ["O", "4e", 0.3559, 0.7097, 0.9797], ["N", "4e", 0.079, 0.2416, 0.2094], ["N", "4e", 0.0877, 0.0007, 0.2207], ["N", "4e", 0.314, 0.1397, 0.6316]], "relaxed_in": "r²SCAN+rVV10", "starting_structure": "a measured one from the Crystallography Open Database"}, "values": {"electron_mass_mₑ": 6.2, "electron_masses_by_direction_mₑ": {"at 8° from [10−1]": 4.4, "along b": 6.1, "at 6° from [101]": 11}, "electron_density_of_states_mass_mₑ": 6.8, "effective_density_of_conduction_states_at_300_K_per_cm3": 4.5e+20, "conduction_bottom_at": "Γ", "distance_to_the_next_conduction_band_eV": 0.0, "hole_mass_mₑ": 4.9, "hole_masses_by_direction_mₑ": {"along b": 3.9, "at 16° from [101]": 5.2, "at 14° from [10−1]": 6.2}, "hole_density_of_states_mass_mₑ": 4.1, "effective_density_of_valence_states_at_300_K_per_cm3": 2.1e+20, "valence_top_at": "zone-boundary point k = (0.5, 0, 0)", "distance_to_the_next_valence_band_eV": 0.05}, "ground_state": {"method": "r²SCAN+rVV10", "program": "dft", "energy_above_hull_meV_per_atom": 94, "magnetic_order": "none"}, "notes_on_the_results": {"notes": ["The remaining notes are on the crystal's structure and ground state.", "Its volume ends 5% smaller than in the measured structure from which it began. The calculation leaves out thermal and zero-point expansion."], "on_the_method": {"known_error": "We have no test on crystals of molecules or on bands as narrow as its electrons' and holes', whose masses depend strongly on the functional, and whose real carriers often hop as small polarons."}}, "run_times": {"this_property": ["r²SCAN+rVV10 single point with band energies, 6 runs (64 atoms, 20 k-points): from 4 s (bands at 1 k-point) to 48 s (bands at 320 k-points) on 16 vCPUs, summing to 2.5 min.", "BoltzTraP2, band interpolation and Boltzmann transport (64 atoms, 8 bands, 427 irreducible k-points): 5 s on 4 vCPUs (AMD EPYC).", "Together these used 40 vCPU-minutes."]}}